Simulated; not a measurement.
{"formula": "AcMnPtO6", "space_group": "P312", "property": "magnetic ordering temperature, exchange couplings and magnons", "method": {"name": "r²SCAN linear response, with a classical Monte Carlo", "program": "The DFT code and UppASD 6.0.2"}, "notes": ["The spins are turned slightly, with all the electrons free to relax, and the energy is mapped on E = −Σ J e·e over pairs of unit vectors, so a positive J favours parallel spins.", "The Curie–Weiss temperature is much rougher than an ordering temperature, and can have the wrong sign where couplings compete.", "A coupling's neighbours are the number of such pairs that an atom of its first site has, on average.", "The values leave out spin–orbit coupling.", "The remaining notes are on the crystal's structure and ground state.", "Without a U, r²SCAN can turn an insulating oxide or halide with moments into a metal.", "r²SCAN can give a metal moments that are too large, or that the real one lacks, and can choose the wrong order."], "caution": "Some of these results are doubtful; see the notes after them.", "values": {"curie_temperature_K": 200, "mean_field_temperature_K": 231, "curie_weiss_temperature_K": 231, "model_keeps_the_order": true, "magnon_bandwidth_meV": 76, "spin_wave_stiffness_meV_Å2": 479, "exchange_stiffness_pJ_per_m": 3.2, "mean_spins_with_what_they_induce_μB": {"Mn": 2.0}, "chief_couplings": [{"pair": "Mn–Mn", "distance_Å": 5.13, "neighbours": 6, "J_meV": 5.03}, {"pair": "Mn–Mn", "distance_Å": 5.34, "neighbours": 2, "J_meV": 0.94}, {"pair": "Mn–Mn", "distance_Å": 7.4, "neighbours": 12, "J_meV": 1.48}, {"pair": "Mn–Mn", "distance_Å": 8.88, "neighbours": 6, "J_meV": 0.46}, {"pair": "Mn–Mn", "distance_Å": 10.36, "neighbours": 12, "J_meV": 0.33}, {"pair": "Mn–Mn", "distance_Å": 11.56, "neighbours": 12, "J_meV": 0.14}]}, "structure": {"cell": {"a": 5.126, "c": 5.343}, "sites": [["Mn", "1a", 0, 0, 0], ["Pt", "1c", "1/3", "2/3", 0], ["Ac", "1f", "2/3", "1/3", 0.5], ["O", "6l", 0.0368, 0.3201, 0.2003]], "relaxed_in": "r²SCAN", "starting_structure": "a calculated one from the Alexandria database"}, "ground_state": {"method": "r²SCAN", "program": "dft", "energy_above_hull_meV_per_atom": 56, "magnetic_order": "ferrimagnetic"}, "notes_on_the_results": {"notes": ["An oxide or a halide without a gap is often a false metal, whose couplings can be far from the real crystal's.", "In this calculation it is a metal. The moment on Pt (0.30 μB) counts as induced, and not as a spin. Induced moments are by Hirshfeld's partitioning.", "All of one atom's couplings add up to: Mn +59.6 meV. The model fades them out between 12 and 24 Å, and each sum is of the faded ones, though the chief couplings are given whole.", "In the model this order is stable against every small turn, so no spiral, canting or other order lies lower.", "The magnons are from linear spin-wave theory without anisotropy. Their stiffness is the geometric mean of three principal values that run from 380 to 540 meV Å². The higher magnons would be broadened by the electrons' spin flips.", "The response is on a k-mesh of 900 points, with a smearing of 0.1 eV.", "A metal's distant couplings converge slowly. In our test on 142 metals of up to 16 atoms, by the force theorem, a k-mesh 1.5 times as fine, with the couplings faded out by 36 Å, changed the mean-field temperature by a median 1%. It changed those stiffnesses and magnon speeds that we would give as values by a median 3%, and one in ten by over 14%, and it reversed the order's stability against small turns in 9 of the metals.", "The remaining notes are on the crystal's structure and ground state.", "The Mn ions lie on a symmetry axis and, by a rough count from the net moment, may have their d level partly filled. Uniform strains that split it led to no clearly lower state, but no run started from a Jahn–Teller distortion that alternates from ion to ion. So r²SCAN could have missed a gap that needs such a distortion, or an order of the orbitals or charges.", "Spin–orbit coupling takes the ground state's density of states at the Fermi level from 0.43 to 0.27 per eV per atom."]}, "run_times": {"this_property": ["r²SCAN single point (9 atoms, 150 k-points, spin-polarised, light settings): 30 s on 4 vCPUs (Intel Xeon).", "r²SCAN single point with exchange couplings (9 atoms, 900 k-points, spin-polarised): 4.6 min on 8 vCPUs (Intel Xeon).", "UppASD, classical Heisenberg Monte Carlo temperature scan with the model's ground state and spin waves (1 spin and 238 couplings per cell, supercells of some thousands of spins): 4.3 min on 2 vCPUs (AMD EPYC).", "Together these used 48 vCPU-minutes."]}}